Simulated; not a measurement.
{"formula": "Co2NiGe", "space_group": "I4/mmm", "property": "electric field gradients and quadrupole couplings", "method": {"name": "r²SCAN", "program": "our DFT code", "known_error": "In our tests on 74 crystals, none a known magnet or with a U, 83 quadrupole couplings lay typically 10% from the measured ones, but small ones can be far off, and in four salts with nearly degenerate d orbitals Fe's Mössbauer splittings were mostly 1.6 to 3 times too large."}, "notes": ["The gradients are for atoms at rest. Vzz is the tensor's principal value of largest size. A coupling is the size of eQVzz/h, for the isotope's tabulated quadrupole moment Q (Stone, IAEA, INDC(NDS)-0833, 2021).", "The gradient at Ni is less sure than the known error says. In our repeats of gradients over 0.3 × 10²¹ V/m² that passed our other checks, our DFT code's and VASP's sizes differed by over a quarter at 17 of 48 sites of Ni and 12 of 44 of Ir, against 4% of all others.", "The gradients are those of the magnetic state, whose order, uneven filling of the orbitals or slight distortion can give a site a gradient or an asymmetry that the structure's symmetry forbids. Where it makes a site's atoms differ, the largest is given. An NQR line leaves out the hyperfine field of that order, which would split it.", "The remaining notes are on the crystal's structure and ground state.", "r²SCAN puts the magnetic metals Cr, Fe and Co too low in energy beside many of their compounds, so one that has been made can seem unstable, most of all where that element is among its competing phases.", "r²SCAN can give a metal moments that are too large, or that the real one lacks, and can choose the wrong order."], "caution": "Some of these results are doubtful; see the notes after them.", "structure": {"cell": {"a": 3.523, "c": 7.315}, "sites": [["Co", "4d", 0, 0.5, 0.25], ["Ni", "2a", 0, 0, 0], ["Ge", "2b", 0, 0, 0.5]], "relaxed_in": "r²SCAN", "starting_structure": "a calculated one from the Alexandria database"}, "values": {"sites": {"Co": {"Vzz_1e21_V_per_m2": 2.99, "asymmetry": 0.0, "Vzz_axis": "along c", "isotope": "59Co", "quadrupole_coupling_size_MHz": 30.4, "highest_NQR_line_MHz": 6.5}, "Ni": {"Vzz_1e21_V_per_m2": -1.32, "asymmetry": 0.0, "isotope": "61Ni", "quadrupole_coupling_size_MHz": 5.16, "highest_NQR_line_MHz": 2.58}, "Ge": {"Vzz_1e21_V_per_m2": -1.24, "asymmetry": 0.0, "isotope": "73Ge", "quadrupole_coupling_size_MHz": 5.89, "highest_NQR_line_MHz": 0.981}}}, "ground_state": {"method": "r²SCAN", "program": "our DFT code", "energy_above_hull_meV_per_atom": 109, "magnetic_order": "ferromagnetic", "kind_of_order_is_decided_in_this_method": false}, "notes_on_the_results": {"notes": ["By Löwdin's projections, Co's d orbitals hold 7.83 electrons, and dxy + dx²−y² − (dxz + dyz)/2 − dz² is +0.06, with z along the axis of Vzz. These counts move charge from anions to cations, so they compare only between sites with like neighbours, and to about 0.03 electron. A positive imbalance makes Vzz more positive, but uneven p orbitals, which aren't counted, often outweigh it.", "At Ni and Ge, a coarser mesh of k-points may change the gradient by up to a quarter, or by 0.04 × 10²¹ V/m² where it is small.", "The remaining notes are on the crystal's structure and ground state.", "Another structure of this formula, one built by analogy with a form of Co₂FeGe, in space group Fm-3m, lies 14 meV per atom below the crystal.", "The magnetic order is undecided, since the lowest states are too close to rank with confidence."]}, "run_times": {"this_property": ["Our DFT code, r²SCAN single point with electric field gradients, 2 runs (4 atoms, spin-polarised): 45 s (9,216 k-points) and 2.0 min (23,328 k-points) on 16 vCPUs (AMD EPYC).", "Our DFT code, r²SCAN single point (4 atoms, 4,800 k-points, spin-polarised): 92 s on 4 vCPUs (AMD EPYC).", "Together these used 50 vCPU-minutes."]}}